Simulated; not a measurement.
{"formula": "Sr2FeWO6", "space_group": "P-1", "property": "effective masses", "method": {"name": "r²SCAN+U without spin–orbit coupling or phonons, as the bare bands' conductivity masses, averaged over each edge's carriers at 300 K", "program": "The DFT code and BoltzTraP2 26.3.1"}, "notes": ["A carrier's mass is the harmonic mean over directions.", "The distance to the next band is the least at one k-point, among the states within 0.1 eV of the edge.", "Spin–orbit coupling on its heavy atoms can change the masses markedly.", "The moments are held in their order, which a real crystal may have lost at 300 K. Another order, even of nearly the same energy, can halve or double a heavy mass.", "Values are capped at 50 mₑ. A heavier mass is only rough, and the interpolation's noise can make it far too light.", "These masses can depend strongly on the U, and with the same U two codes differed by a quarter in one of our tests. Real carriers in such a crystal may hop as small polarons, which are left out.", "The remaining notes are on the crystal's structure and ground state.", "In our tests on oxides, the gap in r²SCAN with a U missed measured ones by 0.5 eV on average, and was about as often too wide as too narrow.", "r²SCAN+U can choose the wrong magnetic order, or give one to a crystal that really has none."], "caution": "Some of these results are doubtful; see the notes after them.", "values": {"electron_mass_mₑ": 2.1, "electron_masses_by_direction_mₑ": {"at 2° from a": 0.98, "at 7° from [01−1]": 3.2, "at 28° from [1−1−1]": 14}, "electron_density_of_states_mass_mₑ": 3.0, "effective_density_of_conduction_states_at_300_K_per_cm3": 1.3e+20, "distance_to_the_next_conduction_band_of_its_spin_eV": 0.0, "hole_mass_mₑ": 27, "hole_masses_by_direction_mₑ": {"at 3° from [1−1−1]": 15, "at 2° from a": 25, "at 31° from the normal to the ac plane": "over 50"}, "hole_density_of_states_mass_mₑ": 17, "effective_density_of_valence_states_at_300_K_per_cm3": 1.7e+21, "distance_to_the_next_valence_band_of_its_spin_eV": 0.02}, "structure": {"cell": {"a": 5.578, "b": 5.662, "c": 9.701, "alpha": 89.45, "beta": 73.37, "gamma": 60.85}, "sites": [["Sr", "2i", 0.2422, 0.3795, 0.1267], ["Sr", "2i", 0.2523, 0.8744, 0.6218], ["Fe", "1a", 0, 0, 0], ["Fe", "1g", 0, 0.5, 0.5], ["W", "2i", 0.4943, 0.7521, 0.2485], ["O", "2i", 0.201, 0.8559, 0.1537], ["O", "2i", 0.2299, 0.3471, 0.6524], ["O", "2i", 0.2408, 0.0931, 0.3791], ["O", "2i", 0.2629, 0.5914, 0.8801], ["O", "2i", 0.3095, 0.583, 0.3807], ["O", "2i", 0.3294, 0.0866, 0.8838]], "relaxed_in": "r²SCAN+U (U = 2.5 eV on Fe and 3 eV on W)", "starting_structure": "a calculated one from the Materials Project"}, "ground_state": {"method": "r²SCAN+U", "program": "dft", "energy_above_hull_meV_per_atom": 0, "magnetic_order": "antiferromagnetic"}, "notes_on_the_results": {"notes": ["Holes: 15.1 mₑ at 3° from [1−1−1], 24.6 at 2° from a and 340 at 31° from the normal to the ac plane, with a harmonic mean of 27.3. Their density-of-states mass, with all bands and valleys, is 16.6 mₑ. At the edge's own wavevector, the next band of its spin lies 0.14 eV lower. Among the states within 0.1 eV of the edge, that vertical distance falls to about 0.02 eV.", "The magnetic cell is twice as large as the crystal's primitive cell. That folds the bands, so the next band can be the same one, brought from another wavevector.", "The remaining notes are on the crystal's structure and ground state.", "The crystal's relaxation began in space group P1 with 20 atoms in the primitive cell, and ended within 0.03 Å of the higher symmetry of space group P-1.", "The lowest calculated mixture of competing phases rests on the fitted energy of Fe, with which that metal's compounds are usually off by 0.1 eV for each of its atoms, and seldom by over 0.3. Alloys and other metal-rich compounds of Fe are left out in r²SCAN+U, and one of them might lower the mixture."], "on_the_method": {"known_error": "We have no test on magnets or on bands as narrow as its holes', whose masses depend strongly on the functional and the U, and whose real carriers often hop as small polarons."}}, "run_times": {"this_property": ["r²SCAN+U single point with band energies, 6 runs (40 atoms, 84 k-points, spin-polarised): from 1.8 min (bands at 1 k-point) to 12 min (bands at 320 k-points) on 16 vCPUs (AMD EPYC), summing to 44 min.", "BoltzTraP2, band interpolation and Boltzmann transport (40 atoms, 20 bands, 594 irreducible k-points): 10 s on 4 vCPUs (AMD EPYC).", "Together these used 12 vCPU-hours."]}}